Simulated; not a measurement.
{"formula": "KTl", "space_group": "Cmce", "property": "electric field gradients and quadrupole couplings", "method": {"name": "r²SCAN", "program": "dft", "known_error": "In our tests on 74 crystals, 83 quadrupole couplings of various elements lay typically 10% from the measured ones, and within 25% four times in five, though small ones can be far off."}, "notes": ["The gradients are for atoms at rest. Vzz is the tensor's principal value of largest size. A coupling is the size of eQVzz/h, for the isotope's tabulated quadrupole moment Q (Stone, IAEA, INDC(NDS)-0833, 2021). A site's number counts its element's sites in the structure's order.", "Spin–orbit coupling is left out, which can move the gradients at and beside Tl. In our tests it moved some heavy elements' by next to nothing, and Bi's in Bi₂Se₃ by over half.", "We haven't compared a gradient at Tl1 and Tl2 with measurement, so the known error doesn't cover it."], "caution": "The crystal's structure or ground state is in some doubt; see the notes after the results.", "values": {"sites": {"K1": {"Vzz_1e21_V_per_m2": 1.97, "asymmetry": 0.44, "Vzz_axis": "at 66° to its shortest bond (to Tl)", "isotope": "39K", "quadrupole_coupling_size_MHz": 2.88, "highest_NQR_line_MHz": 1.49}, "K2": {"Vzz_1e21_V_per_m2": 0.29, "asymmetry": 0.29, "Vzz_axis": "along c", "isotope": "39K", "quadrupole_coupling_size_MHz": 0.417, "highest_NQR_line_MHz": 0.211}, "K3": {"Vzz_1e21_V_per_m2": -2.08, "asymmetry": 0.45, "Vzz_axis": "towards a neighbouring Tl", "isotope": "39K", "quadrupole_coupling_size_MHz": 3.04, "highest_NQR_line_MHz": 1.57}, "Tl1": {"Vzz_1e21_V_per_m2": 19.6, "asymmetry": 0.36}, "Tl2": {"Vzz_1e21_V_per_m2": -25.5, "asymmetry": 0.64}}}, "structure": {"cell": {"a": 15.641, "b": 15.349, "c": 8.014}, "sites": [["K", "8d", 0.1806, 0, 0], ["K", "8e", 0.25, 0.2243, 0.25], ["K", "8f", 0, 0.1993, 0.9259], ["Tl", "8f", 0, 0.0366, 0.28], ["Tl", "16g", 0.1133, 0.107, 0.5623]], "relaxed_in": "r²SCAN", "starting_structure": "a calculated one from the Materials Project"}, "ground_state": {"method": "r²SCAN", "program": "dft", "energy_above_hull_meV_per_atom": 0, "magnetic_order": "none"}, "notes_on_the_results": {"notes": ["The remaining notes are on the crystal's structure and ground state.", "The ground state's band edges weren't searched for again with spin–orbit coupling, so its gap with that may be too wide.", "In r²SCAN, a gap as narrow as this crystal's is often half the real one, or less."]}, "run_times": {"this_property": ["r²SCAN single point with electric field gradients (24 atoms, 48 k-points): 13 s on 16 vCPUs (AMD EPYC)."]}}